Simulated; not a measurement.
{"formula": "C13H10BrClN2PdS", "space_group": "P-1", "property": "refractive index and optical absorption", "method": {"name": "r²SCAN+rVV10 by independent particles, moved to HSE06's gap, without excitons, local fields, phonons or spin–orbit coupling", "program": "dft", "known_error": "In our tests on three crystals of molecules or rare-gas atoms the refractive index was 6 to 9% too high, partly because their relaxed cells are denser than the measured ones."}, "notes": ["The onsets rest on HSE06's gap, which is too narrow in such crystals, and leave out excitons, which lower a real edge and so take back much of that error, or reverse it. In our two tests, that gap lay 0.3 and 0.4 eV above the measured edge of absorption.", "Coordinates of k are in the reciprocal axes of the conventional cell."], "caution": "The crystal's structure or ground state is in some doubt; see the notes after the results.", "structure": {"cell": {"a": 7.195, "b": 8.803, "c": 11.229, "alpha": 106.59, "beta": 92.91, "gamma": 97.86}, "sites": [["N", "2i", 0.2223, 0.0835, 0.0174], ["N", "2i", 0.2641, 0.9423, 0.9807], ["H", "2i", 0.0852, 0.4403, 0.3696], ["H", "2i", 0.0791, 0.4677, 0.8581], ["H", "2i", 0.1384, 0.3616, 0.1445], ["H", "2i", 0.1892, 0.9784, 0.3907], ["H", "2i", 0.2227, 0.381, 0.9478], ["H", "2i", 0.2558, 0.0845, 0.7984], ["H", "2i", 0.2688, 0.3685, 0.7918], ["H", "2i", 0.3205, 0.961, 0.5798], ["H", "2i", 0.3985, 0.6862, 0.5151], ["H", "2i", 0.4296, 0.5383, 0.6718], ["Pd", "2i", 0.2842, 0.8167, 0.1006], ["C", "2i", 0.1181, 0.3224, 0.3236], ["C", "2i", 0.134, 0.2121, 0.3896], ["C", "2i", 0.1456, 0.2776, 0.1981], ["C", "2i", 0.1781, 0.0594, 0.335], ["C", "2i", 0.1899, 0.1253, 0.1413], ["C", "2i", 0.2074, 0.0138, 0.21], ["C", "2i", 0.2199, 0.4423, 0.8761], ["C", "2i", 0.2934, 0.9654, 0.7692], ["C", "2i", 0.3035, 0.8801, 0.8564], ["C", "2i", 0.3276, 0.8947, 0.6473], ["C", "2i", 0.3537, 0.7259, 0.8208], ["C", "2i", 0.3724, 0.74, 0.6111], ["C", "2i", 0.388, 0.6563, 0.698], ["S", "2i", 0.389, 0.6252, 0.9351], ["Br", "2i", 0.3251, 0.6887, 0.2635], ["Cl", "2i", 0.0954, 0.2651, 0.5463]], "relaxed_in": "r²SCAN+rVV10", "starting_structure": "a measured one from the Crystallography Open Database"}, "values": {"refractive_index_at_long_wavelengths": 2.11, "electronic_permittivity": 4.47, "refractive_index_at_589_nm": 2.43, "refractive_index_at_589_nm_by_polarisation": {"at 25° from a": 1.72, "at 23° from b": 2.33, "at 40° from c": 3.06}, "birefringence_at_long_wavelengths": 0.818, "birefringence_at_589_nm": 1.342, "abbe_number": null, "onset_of_direct_absorption_at_1_per_μm_eV": 2.33, "onset_above_band_gap_eV": 0.02, "onset_of_direct_absorption_at_10_per_μm_eV": 2.54, "direct_absorption_at_589_nm_per_μm": 0, "efficiency_of_an_ideal_solar_cell_0.5_μm_thick_by_direct_absorption_percent": 15.5}, "ground_state": {"method": "r²SCAN+rVV10", "program": "dft", "energy_above_hull_meV_per_atom": 343, "magnetic_order": "none"}, "notes_on_the_results": {"notes": ["Every transition is moved up by 0.73 eV, which makes the least direct gap 2.33 eV, as in HSE06. The band gap in HSE06 is 2.31 eV, and without phonons nothing is absorbed between the two.", "The transition across r²SCAN+rVV10's least direct gap, at a point near k = (0.02, 0.09, 0.32), is weak: its Kane energy 2|p|²/m is 0.06 eV, as a mean over polarisations. The first transition at that point whose mean Kane energy is 1 eV or more lies 2.85 eV higher.", "Some polarisation reaches 1 per μm at 2.33 eV, and at 2.51 eV all of them do, a spread of 0.18 eV. The first polarisation lies at 36° from c and the last at 34° from a, 73° apart.", "Up to 9 eV, the mean ε₂, smoothed by 0.1 eV, has peaks of 6.6 at 2.7 eV, 3.2 at 3.4 eV, 6.6 at 5.5 eV and 3.0 at 6.8 eV.", "The mean index rises by 0.6580 from 656 to 486 nm, for an Abbe number of 2.2, which doesn't count, since the crystal absorbs at or near those wavelengths.", "Sunlight (AM1.5G) offers 8.8 mA/cm² above the band gap of 2.31 eV, of which a film 500 nm thick on a mirror, with no reflection at its front, absorbs 8.4. With only the radiative loss of a perfect absorber with that gap, a film's efficiency would be 15.5%.", "The remaining notes are on the crystal's structure and ground state.", "In our tests on crystals of molecules, so narrow a gap in r²SCAN+rVV10 was typically 25 to 40% narrower than HSE06's."]}, "run_times": {"this_property": ["HSE06 single point with band energies (58 atoms, 18 k-points, bands at 7 k-points): 66 s on 32 vCPUs (Intel Xeon).", "r²SCAN+rVV10 single point with independent-particle optics (58 atoms, 30 k-points, 273 bands, k·p interpolation between the k-points): 35 s on 16 vCPUs (AMD EPYC).", "r²SCAN+rVV10 single point with independent-particle optics (58 atoms, 30 k-points, 1 k-point for the optics, 88 empty bands): 53 s on 16 vCPUs (Intel Xeon).", "Together these used 59 vCPU-minutes."]}}